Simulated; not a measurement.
{"subject": "a clean grain boundary", "material": "Cu (fcc)", "boundary": "Σ39 (752)[-111] symmetric tilt boundary", "method": "Plane-wave PAW DFT in our DFT code, at 0 K, without vibrations or spin–orbit coupling. The cell is a periodic bicrystal of 118 atoms, with two equivalent boundaries about 12 Å apart. r²SCAN relaxed its atoms (to 0.01 eV/Å, from a shaken start in place of the program's test for saddles) and its third vector, with the other two held at r²SCAN's bulk lattice. The boundary's energy is the bicrystal's excess over the perfect crystal, on the same k-points in the plane. The work of separation is the energy to part one boundary into two faces in the same repeat, so it has no plastic work and no larger reconstruction. The faces are as the cut leaves them, and may keep part of the boundary. r²SCAN relaxed the faces on a coarser mesh, and their energy is on the bicrystal's. The values in PBEsol and RPBE are single points on r²SCAN's structures, scaled evenly to each method's own bulk volume. The bicrystal's mesh has 64 k-points, a Gaussian smearing of 0.15 eV is extrapolated to none, and the smooth cutoff's middle is 450 eV in r²SCAN, 450 eV in PBEsol and 450 eV in RPBE. The search for lower electronic states was on for these energies.", "search": "Potentials only proposed the structures. 1,353 trials, many with annealing, varied the grains' slide and the boundary's number of atoms, in repeats of up to 2 coincidence cells. Most ran on the learned potential NEP89, and the learned potential PET-MAD ranked the best. The first two searches, which were independent, ended on the same energy. r²SCAN relaxed 5 candidates, and this is the lowest that ended soundly, or the simplest within 0.003 J/m² plus 0.7% of it. The cut is the weakest that the potential found among 113 flat and wavy ones.", "lab_check": "This sort missed its lab check, of clean boundaries in metals. The median of three of our higher-energy boundaries stood for a polycrystal. The energies were measured hot, and ours are at 0 K. Works of separation are unchecked.", "our_tests": "These are of samples from all our crystals. Of 62 boundaries searched again, about three times as long and from other seeds, 4 fell by 3 to 5% in energy and no other by over 1%. In 30, grains 1.7 times as thick changed the energy by 1.3% on average (at most 6.5%), and the excess volume by 0.03 Å (10% of its mean). Relaxing 13 again, with no symmetry and the program's own tolerances and test for saddles, left 12 within 0.5%, while one grain of the other transformed. On six, VASP's r²SCAN was within 3% of our DFT code's in the work of separation, and in the energy within 4%, or 0.003 J/m² for a twin of 0.02.", "geometry": {"relation": "The upper grain is the lower one turned by 180° about the boundary's normal.", "disorientation_deg": 32.2, "lower_grain's_directions": {"x": "[-111]", "y": "[1-34]"}, "r²SCAN_lattice_constants_A": [3.576, 3.576, 3.576], "in_series": ["symmetric tilt about [-111], at 32.2° (the tilt angle, which is 0° on (110))"]}, "boundary_energy_J_m2": {"r²SCAN": 0.961, "PBEsol": 1.006, "RPBE": 0.781}, "work_of_separation_J_m2": {"r²SCAN": 2.78, "PBEsol": 2.93, "RPBE": 1.93}, "agreement": "The methods agree on the sign of the boundary's energy, and span 23% of r²SCAN's value. The methods agree on the sign of the work of separation, and span 36% of r²SCAN's value.", "r²SCAN_form": {"about": "A bond joins atoms within 3.05 Å. An atom is disturbed if its nearest shells, of twelve or more atoms, lie, as a root mean square, over a tenth of the shortest bond from their places in either grain. A hole's radius is the distance from its middle to the nearest nucleus. Counts are for one boundary.", "excess_volume_A3_per_A2": 0.3, "repeat_in_coincidence_cells": 1, "repeat's_area_A2": 56.5, "the_boundary's_plane_is": "a mirror", "disturbed_atoms_per_nm2": 35.4, "net_bonds_missing_per_nm2": 21.3, "bonds_cut_in_separation_per_nm2": 51.4, "shortest_distances_A": {"bicrystal": {"Cu–Cu": 2.25}, "bulk": {"Cu–Cu": 2.53}}, "roomiest_hole's_radius_A": {"bicrystal": 2.02, "bulk": 1.79}}, "r²SCAN_sites": {"about": "The 12 most disturbed of the boundary's unlike sites, and then the bulk's.", "columns": ["element", "height_over_the_boundary_A", "in_each_repeat", "bonds", "shortest_bond_A", "mean_bond_A", "voronoi_volume_A3", "bader_charge_e"], "rows": [["Cu", 0.0, 1, 9, 2.29, 2.42, 11.4, -0.08], ["Cu", 0.0, 1, 10, 2.4, 2.47, 11.7, -0.05], ["Cu", -0.02, 1, 9, 2.47, 2.59, 13.7, 0.09], ["Cu", 0.0, 1, 11, 2.48, 2.53, 11.9, -0.05], ["Cu", -0.01, 1, 14, 2.45, 2.72, 13.3, 0.07], ["Cu", 1.13, 2, 10, 2.25, 2.47, 11.5, -0.05], ["Cu", 0.0, 1, 13, 2.44, 2.64, 12.7, 0.04], ["Cu", 1.24, 2, 11, 2.47, 2.53, 12.0, -0.02], ["Cu", 1.17, 2, 11, 2.34, 2.51, 11.5, -0.03], ["Cu", 1.72, 2, 11, 2.48, 2.58, 12.9, 0.03], ["Cu", 1.56, 2, 11, 2.46, 2.56, 12.3, 0.02], ["Cu", 1.43, 2, 12, 2.4, 2.57, 11.9, 0.01], ["Cu", "bulk", null, 12, 2.53, 2.53, 11.4, 0.0]]}, "r²SCAN_other_forms": [{"repeat_in_coincidence_cells": 1, "boundary_energy_J_m2": 0.976, "excess_volume_A3_per_A2": 0.27}, {"repeat_in_coincidence_cells": 2, "boundary_energy_J_m2": 0.977, "excess_volume_A3_per_A2": 0.28}], "r²SCAN_structure": {"about": "The relaxed bicrystal, in Cartesian Å. One boundary lies at z = 12.21, and the other at about 0.", "cell": [[6.193, 0.0, 0.0], [0.0, 9.116, 0.0], [0.0, 0.0, 24.477]], "atoms": ["Cu 5.19 0.01 1.10", "Cu 1.04 5.26 1.14", "Cu 3.14 1.46 1.21", "Cu 5.15 6.72 1.40", "Cu 1.01 2.83 1.53", "Cu 3.03 8.07 1.70", "Cu 5.17 4.16 2.18", "Cu 1.08 0.36 2.31", "Cu 3.13 5.60 2.39", "Cu 5.18 1.79 2.68", "Cu 1.03 7.05 2.80", "Cu 3.08 3.17 3.01", "Cu 5.16 8.40 3.34", "Cu 1.05 4.57 3.49", "Cu 3.12 0.71 3.64", "Cu 5.17 5.97 3.86", "Cu 1.05 2.13 4.05", "Cu 3.08 7.36 4.23", "Cu 5.16 3.50 4.52", "Cu 1.04 8.77 4.69", "Cu 3.11 4.92 4.86", "Cu 5.17 1.06 5.09", "Cu 1.04 6.33 5.25", "Cu 3.10 2.46 5.49", "Cu 5.15 7.70 5.71", "Cu 1.04 3.86 5.90", "Cu 3.10 0.01 6.09", "Cu 5.16 5.26 6.29", "Cu 1.05 1.42 6.47", "Cu 3.09 6.67 6.70", "Cu 5.16 2.80 6.93", "Cu 1.03 8.07 7.09", "Cu 3.09 4.21 7.32", "Cu 5.15 0.35 7.50", "Cu 1.04 5.63 7.66", "Cu 3.11 1.77 7.95", "Cu 5.15 7.00 8.13", "Cu 1.03 3.16 8.33", "Cu 3.07 8.42 8.54", "Cu 5.15 4.56 8.70", "Cu 1.04 0.73 8.84", "Cu 3.12 5.96 9.18", "Cu 5.17 2.08 9.38", "Cu 1.02 7.33 9.50", "Cu 3.07 3.53 9.80", "Cu 5.12 8.77 9.88", "Cu 1.03 4.97 10.01", "Cu 3.17 1.05 10.48", "Cu 5.18 6.30 10.65", "Cu 1.04 2.41 10.78", "Cu 3.06 7.67 10.97", "Cu 5.16 3.86 11.04", "Cu 1.01 0.00 11.09", "Cu 3.34 5.42 12.19", "Cu 5.27 1.53 12.20", "Cu 1.04 6.77 12.21", "Cu 3.13 2.86 12.21", "Cu 5.12 8.19 12.21", "Cu 1.13 4.33 12.22", "Cu 1.01 9.10 13.34", "Cu 5.15 3.85 13.38", "Cu 3.05 7.66 13.45", "Cu 1.04 2.39 13.64", "Cu 5.18 6.29 13.77", "Cu 3.16 1.04 13.93", "Cu 1.02 4.95 14.42", "Cu 5.12 8.75 14.55", "Cu 3.06 3.52 14.62", "Cu 1.01 7.32 14.92", "Cu 5.16 2.06 15.04", "Cu 3.12 5.94 15.25", "Cu 1.04 0.72 15.58", "Cu 5.14 4.55 15.72", "Cu 3.07 8.41 15.88", "Cu 1.02 3.15 16.10", "Cu 5.14 6.99 16.29", "Cu 3.11 1.75 16.47", "Cu 1.03 5.61 16.76", "Cu 5.15 0.34 16.93", "Cu 3.09 4.20 17.10", "Cu 1.02 8.06 17.33", "Cu 5.16 2.79 17.49", "Cu 3.09 6.66 17.72", "Cu 1.04 1.41 17.95", "Cu 5.15 5.25 18.14", "Cu 3.09 9.11 18.33", "Cu 1.03 3.85 18.53", "Cu 5.15 7.69 18.71", "Cu 3.10 2.45 18.94", "Cu 1.03 6.32 19.17", "Cu 5.17 1.05 19.33", "Cu 3.10 4.90 19.56", "Cu 1.04 8.76 19.74", "Cu 5.15 3.49 19.90", "Cu 3.08 7.35 20.19", "Cu 1.04 2.12 20.37", "Cu 5.16 5.96 20.57", "Cu 3.12 0.69 20.78", "Cu 1.05 4.55 20.94", "Cu 5.15 8.38 21.08", "Cu 3.07 3.16 21.42", "Cu 1.03 7.04 21.62", "Cu 5.17 1.78 21.74", "Cu 3.12 5.59 22.04", "Cu 1.07 0.35 22.12", "Cu 5.16 4.15 22.25", "Cu 3.03 8.06 22.72", "Cu 1.01 2.82 22.89", "Cu 5.15 6.71 23.02", "Cu 3.14 1.44 23.21", "Cu 1.04 5.25 23.28", "Cu 5.18 9.11 23.33", "Cu 2.85 3.69 24.43", "Cu 0.93 7.59 24.44", "Cu 5.15 2.35 24.45", "Cu 3.06 6.25 24.45", "Cu 1.07 0.92 24.45", "Cu 5.07 4.79 24.45"]}, "run_times": ["search for the boundary's low forms, on the learned potential NEP89 (in LAMMPS) and the learned potential PET-MAD, 2 runs: 642 to 1,353 s each on 16 vCPUs (AMD EPYC).", "r²SCAN relaxation of the bulk, in our DFT code (1 atoms): 13 s on 16 vCPUs (AMD EPYC).", "r²SCAN relaxation of one form of the boundary, with single points of it and of the perfect crystal, in our DFT code, 3 runs (116 to 118 atoms): 711 to 1,061 s each on 16 vCPUs (AMD EPYC, Intel Xeon).", "r²SCAN relaxation of one form of the boundary, with single points of it and of the perfect crystal, in our DFT code, 2 runs (236 to 238 atoms): 715 to 1,059 s each on 32 vCPUs (AMD EPYC, Intel Xeon).", "r²SCAN single points of the bicrystal and the perfect crystal, in our DFT code, 3 runs (118 to 238 atoms): 1,394 to 1,602 s each on 32 vCPUs (AMD EPYC).", "search for the weakest cut, on the learned potential PET-MAD (118 atoms): 198 s on 16 vCPUs (AMD EPYC).", "r²SCAN relaxation and single point of the cleaved cell, in our DFT code (118 atoms): 1,213 s on 32 vCPUs (AMD EPYC).", "PBEsol relaxation of the bulk, in our DFT code (1 atoms): 12 s on 16 vCPUs (AMD EPYC).", "PBEsol single points of the bicrystal and the perfect crystal, in our DFT code (118 atoms): 1,071 s on 16 vCPUs (AMD EPYC).", "PBEsol single point of the cleaved cell, in our DFT code (118 atoms): 679 s on 32 vCPUs (AMD EPYC).", "RPBE relaxation of the bulk, in our DFT code (1 atoms): 13 s on 16 vCPUs (AMD EPYC).", "RPBE single points of the bicrystal and the perfect crystal, in our DFT code, in which at least one calculation stopped for want of memory: 1,161 s on 16 vCPUs (Intel Xeon).", "RPBE single points of the bicrystal and the perfect crystal, in our DFT code (118 atoms): 1,219 s on 32 vCPUs (AMD EPYC).", "RPBE single point of the cleaved cell, in our DFT code (118 atoms): 858 s on 32 vCPUs (Intel Xeon)."]}